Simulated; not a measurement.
{"material": "monolayer PdSe₂ on Ga(010)", "family": "contacts to monolayer semiconductors", "design": {"channel": "PdSe2", "contact": "Ga", "face": null}, "system": "monolayer PdSe₂ on Ga(010)", "channel": "PdSe₂", "contact": "Ga", "contact_structure": "α-gallium", "contact_face": "(010)", "method": "One unstrained sheet on a slab of the contact, relaxed in r²SCAN+rVV10 by our DFT code, with 0.1 eV of Gaussian smearing, from a structure that the learned potential PET-MAD had chosen and relaxed. The free sheet's HSE06 band edges, with spin–orbit shifts from r²SCAN in VASP, are placed by the electrostatic potential at the sheet's innermost atoms. The values are the cells' weighted mean.", "check_against_measurements": {"summary": "Against published spectra of 18 monolayers on clean conductors (such as those of Bruix et al.), hole barriers were 0.20 eV off (root mean square, and 0.64 at worst), and the change from one channel to another 0.13 eV off, while three monolayer transistors' electron barriers (Xing et al. and Liu et al.) were 0.16 to 0.63 eV under the calculated ones. The change from one contact to another is much less sure: in those spectra it was 0.23 eV off, no better than predicting no change (0.20), and in devices, mostly of thicker flakes that were calculated as one sheet, it was 0.34 eV off against 0.42, a gain that rests on one laboratory's series, with only 5 of 14 large calculated changes measured at half their size or more. One more measured contact gave no result, as its relaxation didn't settle. A later comparison, with one spectrum each of MoSSe, WSSe, PtTe₂, phosphorene, arsenene and PbI₂ (such as that of Sakano et al.), was worse: their hole barriers were 0.38 eV off (0.73 for phosphorene), and a change of channel 0.41 eV, against 0.73 for predicting none. Beyond those, only the dichalcogenides of Mo and W, PtSe₂, InSe and GaSe were compared. The other properties, the metallic compounds and most of the other contacts weren't.", "properties": {"electron barrier": {"bar": "missed, with an error of 0.23 eV in a change of contact in spectra, against 0.20 for predicting no change, though it met the bar in devices and, over all the spectra, for a change of channel", "least_change_taken_as_resolved": "0.45 eV"}, "hole barrier": {"bar": "missed, with an error of 0.23 eV in a change of contact in spectra, against 0.20 for predicting no change, though it met the bar in devices and, over all the spectra, for a change of channel", "least_change_taken_as_resolved": "0.45 eV"}}, "failed": {"a barrier's change between two contacts, against spectra": "an error in a change of 0.23 eV, against a bar of 0.40 and 0.20 for predicting no change, though it beat that against devices"}}, "limits": "This is an ideal, clean and static contact to an undoped sheet, unlike a metal that is evaporated straight onto one. The free sheet's edges are moved rigidly, which leaves out the contact's screening of the gap and the mixing of their states. Barriers read from transistors can be far lower. Only pure Fe, Co and Ni have spin, and no charge density wave is looked for, though a contact's free top layer can relax into one. The sheet can shift one thin slab's work function by up to about 0.3 eV.", "caution": "Some of these results are doubtful; see the notes after them.", "definitions": "The electron barrier is the sheet's conduction edge less the Fermi level, and the hole barrier the Fermi level less its valence edge. The spacing is between the two facing planes of atoms. The work of separation parts the two without letting either relax.", "free_sheet": {"structure": "pentagonal", "lattice_A": [5.642, 5.847], "ionisation_energy_eV": 5.971, "electron_affinity_eV": 3.726}, "values": {"electron_barrier_eV": 0.858, "hole_barrier_eV": 1.387, "work_function_of_slab_underside_eV": 4.803, "vacuum_level_change_on_adding_sheet_eV": 0.291, "rigid_work_of_separation_J_per_m2": 2.213, "spacing_between_outer_planes_A": 1.906}, "cells": [{"contact_thickness": "6 planes", "contact_strains": [0.0283, 0.0015], "area_A2": 164.92, "weight": 0.5, "values": {"electron_barrier_eV": 0.854, "hole_barrier_eV": 1.391, "work_function_of_slab_underside_eV": 4.778, "vacuum_level_change_on_adding_sheet_eV": 0.301, "rigid_work_of_separation_J_per_m2": 2.176, "spacing_between_outer_planes_A": 1.906}, "largest_force_eV_per_A": 0.008, "structure_from_learned_potential": {"cell_A": [[-11.283, 5.847, 0.0], [-5.642, -11.693, 0.0], [0.0, 0.0, 27.596]], "symbols": ["Se", "Se", "Pd", "Pd", "Se", "Se", "Se", "Se", "Pd", "Pd", "Se", "Se", "Se", "Se", "Pd", "Pd", "Se", "Se", "Se", "Se", "Pd", "Pd", "Se", "Se", "Se", "Se", "Pd", "Pd", "Se", "Se", "Ga", "Ga", "Ga", "Ga", "Ga", "Ga", "Ga", "Ga", "Ga", "Ga", "Ga", "Ga", "Ga", "Ga", "Ga", "Ga", "Ga", "Ga", "Ga", "Ga", "Ga", "Ga", "Ga", "Ga", "Ga", "Ga", "Ga", "Ga", "Ga", "Ga", "Ga", "Ga", "Ga", "Ga", "Ga", "Ga", "Ga", "Ga", "Ga", "Ga", "Ga", "Ga", "Ga", "Ga", "Ga", "Ga", "Ga", "Ga", "Ga", "Ga", "Ga", "Ga", "Ga", "Ga", "Ga", "Ga", "Ga", "Ga", "Ga", "Ga", "Ga", "Ga", "Ga", "Ga", "Ga", "Ga", "Ga", "Ga", "Ga", "Ga", "Ga", "Ga", "Ga", "Ga", "Ga", "Ga", "Ga", "Ga", "Ga", "Ga", "Ga", "Ga", "Ga", "Ga", "Ga", "Ga", "Ga", "Ga", "Ga", "Ga", "Ga", "Ga", "Ga", "Ga", "Ga", "Ga"], "positions_A": [[-20.167, -1.797, 19.397], [-18.642, 0.972, 19.818], [-17.981, -1.041, 18.624], [-15.181, 1.88, 19.377], [-17.342, 2.546, 18.52], [-15.63, -0.32, 18.509], [-20.169, 3.748, 20.596], [-19.459, 6.888, 20.386], [-18.243, 4.81, 19.285], [-15.067, 7.662, 18.67], [-17.275, 8.402, 17.86], [-15.906, 5.381, 18.488], [-14.809, -1.85, 20.192], [-12.993, 1.158, 20.14], [-12.628, -1.162, 19.384], [-9.733, 1.644, 18.475], [-12.054, 2.561, 18.323], [-10.819, -0.501, 17.952], [-14.636, 4.139, 20.123], [-13.062, 7.048, 19.931], [-12.512, 4.807, 19.136], [-9.603, 7.678, 19.103], [-11.504, 8.474, 17.84], [-10.342, 5.541, 18.219], [-8.68, 3.414, 19.827], [-7.54, 6.684, 20.041], [-6.81, 4.615, 18.835], [-3.998, 7.545, 19.311], [-6.312, 8.262, 18.732], [-4.615, 5.517, 18.078], [0.061, -0.044, 15.926], [-5.598, 2.873, 15.488], [-4.254, -1.488, 16.061], [-3.032, -5.982, 16.09], [-9.51, 1.648, 15.914], [-8.943, -2.045, 18.122], [-7.168, -7.18, 16.104], [-12.447, -4.305, 16.14], [-13.855, -6.585, 16.589], [-8.708, -9.501, 16.208], [-1.66, -2.175, 16.102], [-11.7, -0.515, 15.645], [-7.6, 0.604, 17.482], [-5.986, -3.534, 15.864], [-4.602, -8.128, 15.816], [-8.573, -2.914, 15.904], [-6.416, -9.525, 14.642], [-11.65, -6.25, 14.686], [-5.059, 0.602, 14.634], [-3.431, -3.763, 14.703], [-10.407, 3.794, 14.666], [-9.198, -0.581, 14.674], [-8.033, -5.04, 14.711], [-13.458, -2.296, 14.682], [-14.882, -4.581, 14.758], [-9.339, -7.26, 14.659], [-2.413, 0.07, 14.71], [-12.018, 1.725, 14.591], [-7.883, 3.317, 14.56], [-6.737, -1.323, 14.652], [-5.337, -5.778, 14.662], [-10.802, -2.887, 14.666], [-14.809, -5.116, 12.295], [-9.168, -8.039, 12.295], [-2.116, -0.731, 12.295], [-11.988, 0.731, 12.295], [-7.757, 2.192, 12.295], [-6.347, -2.192, 12.295], [-4.936, -6.577, 12.295], [-10.578, -3.654, 12.295], [-12.228, -5.831, 12.295], [-6.587, -8.754, 12.295], [-10.818, 4.4, 12.295], [-9.408, 0.015, 12.295], [-5.176, 1.477, 12.295], [-3.766, -2.908, 12.295], [-13.639, -1.446, 12.295], [-7.997, -4.37, 12.295], [-4.231, -8.77, 10.87], [-9.873, -5.847, 10.87], [-8.462, -10.232, 10.87], [-1.41, -2.923, 10.87], [-8.462, 4.385, 10.87], [-7.052, 0.0, 10.87], [-5.642, -4.385, 10.87], [-11.283, -1.462, 10.87], [-12.934, -3.639, 10.87], [-7.292, -6.562, 10.87], [-5.882, -10.947, 10.87], [-10.113, 2.208, 10.87], [-11.523, -8.024, 10.87], [-4.471, -0.715, 10.87], [-3.061, -5.1, 10.87], [-8.702, -2.177, 10.87], [-12.694, -4.385, 8.456], [-7.052, -7.308, 8.456], [-16.925, -5.847, 8.456], [-9.873, 1.462, 8.456], [-11.283, -8.77, 8.456], [-4.231, -1.462, 8.456], [-14.104, 0.0, 8.456], [-8.462, -2.923, 8.456], [-10.113, -5.1, 8.456], [-4.471, -8.024, 8.456], [-14.344, -6.562, 8.456], [-7.292, 0.746, 8.456], [-8.702, -9.485, 8.456], [-1.65, -2.177, 8.456], [-11.523, -0.715, 8.456], [-5.882, -3.639, 8.456], [-13.399, -2.192, 7.0], [-7.757, -5.116, 7.0], [-6.347, -9.501, 7.0], [-10.578, 3.654, 7.0], [-11.988, -6.577, 7.0], [-4.936, 0.731, 7.0], [-3.526, -3.654, 7.0], [-9.168, -0.731, 7.0], [-10.818, -2.908, 7.0], [-5.176, -5.831, 7.0], [-15.049, -4.37, 7.0], [-7.997, 2.939, 7.0], [-9.408, -7.293, 7.0], [-2.356, 0.015, 7.0], [-12.228, 1.477, 7.0], [-6.587, -1.446, 7.0]]}, "structure_after_dft": {"cell_A": [[-11.283, 5.847, 0.0], [-5.642, -11.693, 0.0], [0.0, 0.0, 27.596]], "symbols": ["Se", "Se", "Pd", "Pd", "Se", "Se", "Se", "Se", "Pd", "Pd", "Se", "Se", "Se", "Se", "Pd", "Pd", "Se", "Se", "Se", "Se", "Pd", "Pd", "Se", "Se", "Se", "Se", "Pd", "Pd", "Se", "Se", "Ga", "Ga", "Ga", "Ga", "Ga", "Ga", "Ga", "Ga", "Ga", "Ga", "Ga", "Ga", "Ga", "Ga", "Ga", "Ga", "Ga", "Ga", "Ga", "Ga", "Ga", "Ga", "Ga", "Ga", "Ga", "Ga", "Ga", "Ga", "Ga", "Ga", "Ga", "Ga", "Ga", "Ga", "Ga", "Ga", "Ga", "Ga", "Ga", "Ga", "Ga", "Ga", "Ga", "Ga", "Ga", "Ga", "Ga", "Ga", "Ga", "Ga", "Ga", "Ga", "Ga", "Ga", "Ga", "Ga", "Ga", "Ga", "Ga", "Ga", "Ga", "Ga", "Ga", "Ga", "Ga", "Ga", "Ga", "Ga", "Ga", "Ga", "Ga", "Ga", "Ga", "Ga", "Ga", "Ga", "Ga", "Ga", "Ga", "Ga", "Ga", "Ga", "Ga", "Ga", "Ga", "Ga", "Ga", "Ga", "Ga", "Ga", "Ga", "Ga", "Ga", "Ga", "Ga", "Ga"], "positions_A": [[-20.088, -1.926, 19.354], [-18.579, 0.873, 19.768], [-17.904, -1.137, 18.599], [-15.048, 1.757, 19.376], [-17.198, 2.332, 18.427], [-15.512, -0.448, 18.568], [-20.068, 3.772, 20.46], [-18.904, 8.028, 21.322], [-18.078, 4.561, 19.171], [-15.114, 7.59, 18.638], [-17.381, 8.32, 17.972], [-15.887, 5.28, 18.34], [-14.723, -1.98, 20.265], [-13.006, 0.961, 20.457], [-12.56, -1.232, 19.474], [-9.847, 1.792, 18.439], [-12.263, 2.638, 18.022], [-10.818, -0.406, 17.998], [-14.636, 4.068, 20.062], [-13.13, 6.993, 19.947], [-12.581, 4.818, 19.049], [-9.552, 7.624, 19.097], [-11.349, 8.464, 17.739], [-10.385, 5.529, 18.163], [-8.852, 3.608, 19.816], [-7.481, 6.673, 20.018], [-6.808, 4.644, 18.84], [-3.898, 7.512, 19.227], [-6.234, 8.236, 18.68], [-4.573, 5.456, 18.104], [0.257, -0.079, 15.768], [-5.756, 2.648, 15.554], [-4.236, -1.601, 15.946], [-2.946, -5.929, 16.097], [-9.091, 1.595, 16.089], [-8.928, -1.955, 18.028], [-7.207, -7.233, 16.062], [-12.375, -4.242, 16.099], [-13.811, -6.502, 16.606], [-8.772, -9.561, 16.183], [-1.571, -2.093, 15.942], [-11.594, -0.471, 15.645], [-7.711, 0.913, 19.296], [-6.018, -3.605, 15.821], [-4.586, -8.041, 15.725], [-8.555, -2.946, 15.867], [-6.388, -9.578, 14.639], [-11.724, -6.327, 14.718], [-4.93, 0.512, 14.584], [-3.412, -3.779, 14.659], [-10.417, 3.614, 14.615], [-9.108, -0.551, 14.688], [-8.088, -5.135, 14.686], [-13.388, -2.212, 14.693], [-14.811, -4.458, 14.722], [-9.455, -7.368, 14.712], [-2.349, 0.04, 14.69], [-12.064, 1.702, 14.562], [-7.918, 3.391, 14.56], [-6.688, -1.359, 14.636], [-5.339, -5.766, 14.64], [-10.751, -2.829, 14.63], [-14.809, -5.116, 12.278], [-9.168, -8.039, 12.278], [-2.116, -0.731, 12.278], [-11.988, 0.731, 12.278], [-7.757, 2.192, 12.278], [-6.347, -2.192, 12.278], [-4.936, -6.577, 12.278], [-10.578, -3.654, 12.278], [-12.228, -5.831, 12.278], [-6.587, -8.754, 12.278], [-10.818, 4.4, 12.278], [-9.408, 0.015, 12.278], [-5.176, 1.477, 12.278], [-3.766, -2.908, 12.278], [-13.639, -1.446, 12.278], [-7.997, -4.37, 12.278], [-4.231, -8.77, 10.87], [-9.873, -5.847, 10.87], [-8.462, -10.232, 10.87], [-1.41, -2.923, 10.87], [-8.462, 4.385, 10.87], [-7.052, 0.0, 10.87], [-5.642, -4.385, 10.87], [-11.283, -1.462, 10.87], [-12.934, -3.639, 10.87], [-7.292, -6.562, 10.87], [-5.882, -10.947, 10.87], [-10.113, 2.208, 10.87], [-11.523, -8.024, 10.87], [-4.471, -0.715, 10.87], [-3.061, -5.1, 10.87], [-8.702, -2.177, 10.87], [-12.694, -4.385, 8.457], [-7.052, -7.308, 8.457], [-16.925, -5.847, 8.457], [-9.873, 1.462, 8.457], [-11.283, -8.77, 8.457], [-4.231, -1.462, 8.457], [-14.104, 0.0, 8.457], [-8.462, -2.923, 8.457], [-10.113, -5.1, 8.457], [-4.471, -8.024, 8.457], [-14.344, -6.562, 8.457], [-7.292, 0.746, 8.457], [-8.702, -9.485, 8.457], [-1.65, -2.177, 8.457], [-11.523, -0.715, 8.457], [-5.882, -3.639, 8.457], [-13.399, -2.192, 6.95], [-7.757, -5.116, 6.95], [-6.347, -9.501, 6.95], [-10.578, 3.654, 6.95], [-11.988, -6.577, 6.95], [-4.936, 0.731, 6.95], [-3.526, -3.654, 6.95], [-9.168, -0.731, 6.95], [-10.818, -2.908, 6.95], [-5.176, -5.831, 6.95], [-15.049, -4.37, 6.95], [-7.997, 2.939, 6.95], [-9.408, -7.293, 6.95], [-2.356, 0.015, 6.95], [-12.228, 1.477, 6.95], [-6.587, -1.446, 6.95]]}}, {"contact_thickness": "8 planes", "contact_strains": [0.0283, 0.0015], "area_A2": 164.92, "weight": 0.5, "values": {"electron_barrier_eV": 0.861, "hole_barrier_eV": 1.384, "work_function_of_slab_underside_eV": 4.829, "vacuum_level_change_on_adding_sheet_eV": 0.281, "rigid_work_of_separation_J_per_m2": 2.25, "spacing_between_outer_planes_A": 1.906}, "largest_force_eV_per_A": 0.02, "structure_from_learned_potential": {"cell_A": [[-11.283, 5.847, 0.0], [-5.642, -11.693, 0.0], [0.0, 0.0, 31.349]], "symbols": ["Se", "Se", "Pd", "Pd", "Se", "Se", "Se", "Se", "Pd", "Pd", "Se", "Se", "Se", "Se", "Pd", "Pd", "Se", "Se", "Se", "Se", "Pd", "Pd", "Se", "Se", "Se", "Se", "Pd", "Pd", "Se", "Se", "Ga", "Ga", "Ga", "Ga", "Ga", "Ga", "Ga", "Ga", "Ga", "Ga", "Ga", "Ga", "Ga", "Ga", "Ga", "Ga", "Ga", "Ga", "Ga", "Ga", "Ga", "Ga", "Ga", "Ga", "Ga", "Ga", "Ga", "Ga", "Ga", "Ga", "Ga", "Ga", "Ga", "Ga", "Ga", "Ga", "Ga", "Ga", "Ga", "Ga", "Ga", "Ga", "Ga", "Ga", "Ga", "Ga", "Ga", "Ga", "Ga", "Ga", "Ga", "Ga", "Ga", "Ga", "Ga", "Ga", "Ga", "Ga", "Ga", "Ga", "Ga", "Ga", "Ga", "Ga", "Ga", "Ga", "Ga", "Ga", "Ga", "Ga", "Ga", "Ga", "Ga", "Ga", "Ga", "Ga", "Ga", "Ga", "Ga", "Ga", "Ga", "Ga", "Ga", "Ga", "Ga", "Ga", "Ga", "Ga", "Ga", "Ga", "Ga", "Ga", "Ga", "Ga", "Ga", "Ga", "Ga", "Ga", "Ga", "Ga", "Ga", "Ga", "Ga", "Ga", "Ga", "Ga", "Ga", "Ga", "Ga", "Ga", "Ga", "Ga", "Ga", "Ga", "Ga", "Ga", "Ga", "Ga", "Ga", "Ga", "Ga", "Ga", "Ga", "Ga", "Ga", "Ga", "Ga", "Ga"], "positions_A": [[-20.168, -1.778, 23.148], [-18.644, 0.987, 23.575], [-17.982, -1.025, 22.378], [-15.19, 1.9, 23.139], [-17.344, 2.554, 22.273], [-15.63, -0.302, 22.27], [-20.16, 3.775, 24.349], [-19.452, 6.97, 24.117], [-18.239, 4.824, 23.028], [-15.072, 7.684, 22.428], [-17.275, 8.45, 21.628], [-15.91, 5.4, 22.231], [-14.806, -1.818, 23.963], [-12.999, 1.189, 23.9], [-12.629, -1.126, 23.14], [-9.772, 1.701, 22.239], [-12.084, 2.608, 22.081], [-10.82, -0.466, 21.713], [-14.663, 4.164, 23.889], [-13.085, 7.079, 23.722], [-12.535, 4.843, 22.923], [-9.607, 7.704, 22.887], [-11.498, 8.49, 21.605], [-10.366, 5.573, 22.009], [-8.727, 3.495, 23.558], [-7.536, 6.724, 23.802], [-6.828, 4.667, 22.577], [-3.999, 7.576, 23.072], [-6.312, 8.297, 22.488], [-4.621, 5.55, 21.841], [0.059, -0.042, 19.696], [-5.616, 2.868, 19.251], [-4.256, -1.488, 19.815], [-3.018, -5.982, 19.845], [-9.492, 1.618, 19.669], [-8.943, -2.011, 21.878], [-7.178, -7.181, 19.862], [-12.425, -4.297, 19.893], [-13.883, -6.556, 20.314], [-8.714, -9.501, 19.963], [-1.667, -2.191, 19.837], [-11.672, -0.53, 19.4], [-7.611, 0.68, 21.321], [-5.984, -3.545, 19.623], [-4.599, -8.125, 19.584], [-8.553, -2.908, 19.671], [-6.42, -9.516, 18.408], [-11.677, -6.27, 18.446], [-5.046, 0.612, 18.395], [-3.446, -3.775, 18.459], [-10.434, 3.782, 18.434], [-9.168, -0.595, 18.426], [-8.051, -5.041, 18.464], [-13.453, -2.295, 18.443], [-14.889, -4.575, 18.517], [-9.357, -7.265, 18.422], [-2.409, 0.064, 18.468], [-12.022, 1.699, 18.355], [-7.908, 3.289, 18.332], [-6.711, -1.33, 18.4], [-5.346, -5.792, 18.421], [-10.777, -2.899, 18.427], [-14.809, -5.116, 16.057], [-9.168, -8.039, 16.057], [-2.116, -0.731, 16.057], [-11.988, 0.731, 16.057], [-7.757, 2.192, 16.057], [-6.347, -2.192, 16.057], [-4.936, -6.577, 16.057], [-10.578, -3.654, 16.057], [-12.228, -5.831, 16.057], [-6.587, -8.754, 16.057], [-10.818, 4.4, 16.057], [-9.408, 0.015, 16.057], [-5.176, 1.477, 16.057], [-3.766, -2.908, 16.057], [-13.639, -1.446, 16.057], [-7.997, -4.37, 16.057], [-4.231, -8.77, 14.646], [-9.873, -5.847, 14.646], [-8.462, -10.232, 14.646], [-1.41, -2.923, 14.646], [-8.462, 4.385, 14.646], [-7.052, 0.0, 14.646], [-5.642, -4.385, 14.646], [-11.283, -1.462, 14.646], [-12.934, -3.639, 14.646], [-7.292, -6.562, 14.646], [-5.882, -10.947, 14.646], [-10.113, 2.208, 14.646], [-11.523, -8.024, 14.646], [-4.471, -0.715, 14.646], [-3.061, -5.1, 14.646], [-8.702, -2.177, 14.646], [-12.694, -4.385, 12.273], [-7.052, -7.308, 12.273], [-16.925, -5.847, 12.273], [-9.873, 1.462, 12.273], [-11.283, -8.77, 12.273], [-4.231, -1.462, 12.273], [-14.104, 0.0, 12.273], [-8.462, -2.923, 12.273], [-10.113, -5.1, 12.273], [-4.471, -8.024, 12.273], [-14.344, -6.562, 12.273], [-7.292, 0.746, 12.273], [-8.702, -9.485, 12.273], [-1.65, -2.177, 12.273], [-11.523, -0.715, 12.273], [-5.882, -3.639, 12.273], [-13.399, -2.192, 10.864], [-7.757, -5.116, 10.864], [-6.347, -9.501, 10.864], [-10.578, 3.654, 10.864], [-11.988, -6.577, 10.864], [-4.936, 0.731, 10.864], [-3.526, -3.654, 10.864], [-9.168, -0.731, 10.864], [-10.818, -2.908, 10.864], [-5.176, -5.831, 10.864], [-15.049, -4.37, 10.864], [-7.997, 2.939, 10.864], [-9.408, -7.293, 10.864], [-2.356, 0.015, 10.864], [-12.228, 1.477, 10.864], [-6.587, -1.446, 10.864], [-10.578, -3.654, 8.454], [-4.936, -6.577, 8.454], [-14.809, -5.116, 8.454], [-7.757, 2.192, 8.454], [-9.168, -8.039, 8.454], [-2.116, -0.731, 8.454], [-11.988, 0.731, 8.454], [-6.347, -2.192, 8.454], [-7.997, -4.37, 8.454], [-13.639, -1.446, 8.454], [-12.228, -5.831, 8.454], [-5.176, 1.477, 8.454], [-6.587, -8.754, 8.454], [-10.818, 4.4, 8.454], [-9.408, 0.015, 8.454], [-3.766, -2.908, 8.454], [-11.283, -1.462, 7.0], [-5.642, -4.385, 7.0], [-15.514, -2.923, 7.0], [-14.104, -7.308, 7.0], [-9.873, -5.847, 7.0], [-8.462, -10.232, 7.0], [-12.694, 2.923, 7.0], [-7.052, 0.0, 7.0], [-8.702, -2.177, 7.0], [-3.061, -5.1, 7.0], [-12.934, -3.639, 7.0], [-11.523, -8.024, 7.0], [-7.292, -6.562, 7.0], [-5.882, -10.947, 7.0], [-10.113, 2.208, 7.0], [-4.471, -0.715, 7.0]]}, "structure_after_dft": {"cell_A": [[-11.283, 5.847, 0.0], [-5.642, -11.693, 0.0], [0.0, 0.0, 31.349]], "symbols": ["Se", "Se", "Pd", "Pd", "Se", "Se", "Se", "Se", "Pd", "Pd", "Se", "Se", "Se", "Se", "Pd", "Pd", "Se", "Se", "Se", "Se", "Pd", "Pd", "Se", "Se", "Se", "Se", "Pd", "Pd", "Se", "Se", "Ga", "Ga", "Ga", "Ga", "Ga", "Ga", "Ga", "Ga", "Ga", "Ga", "Ga", "Ga", "Ga", "Ga", "Ga", "Ga", "Ga", "Ga", "Ga", "Ga", "Ga", "Ga", "Ga", "Ga", "Ga", "Ga", "Ga", "Ga", "Ga", "Ga", "Ga", "Ga", "Ga", "Ga", "Ga", "Ga", "Ga", "Ga", "Ga", "Ga", "Ga", "Ga", "Ga", "Ga", "Ga", "Ga", "Ga", "Ga", "Ga", "Ga", "Ga", "Ga", "Ga", "Ga", "Ga", "Ga", "Ga", "Ga", "Ga", "Ga", "Ga", "Ga", "Ga", "Ga", "Ga", "Ga", "Ga", "Ga", "Ga", "Ga", "Ga", "Ga", "Ga", "Ga", "Ga", "Ga", "Ga", "Ga", "Ga", "Ga", "Ga", "Ga", "Ga", "Ga", "Ga", "Ga", "Ga", "Ga", "Ga", "Ga", "Ga", "Ga", "Ga", "Ga", "Ga", "Ga", "Ga", "Ga", "Ga", "Ga", "Ga", "Ga", "Ga", "Ga", "Ga", "Ga", "Ga", "Ga", "Ga", "Ga", "Ga", "Ga", "Ga", "Ga", "Ga", "Ga", "Ga", "Ga", "Ga", "Ga", "Ga", "Ga", "Ga", "Ga", "Ga", "Ga", "Ga", "Ga"], "positions_A": [[-20.104, -1.926, 23.094], [-18.604, 0.884, 23.476], [-17.928, -1.133, 22.322], [-15.076, 1.754, 23.129], [-17.21, 2.343, 22.15], [-15.531, -0.443, 22.3], [-20.088, 3.759, 24.214], [-18.993, 8.003, 25.077], [-18.104, 4.566, 22.919], [-15.14, 7.59, 22.396], [-17.413, 8.32, 21.746], [-15.911, 5.282, 22.089], [-14.768, -1.973, 24.015], [-13.08, 0.917, 24.277], [-12.604, -1.242, 23.234], [-9.905, 1.802, 22.198], [-12.315, 2.672, 21.786], [-10.86, -0.397, 21.774], [-14.689, 4.07, 23.826], [-13.189, 7.009, 23.758], [-12.628, 4.841, 22.844], [-9.59, 7.626, 22.867], [-11.368, 8.463, 21.492], [-10.445, 5.534, 21.947], [-8.892, 3.615, 23.561], [-7.503, 6.679, 23.752], [-6.845, 4.647, 22.583], [-3.928, 7.513, 22.953], [-6.268, 8.235, 22.394], [-4.605, 5.451, 21.845], [0.248, -0.08, 19.547], [-5.76, 2.65, 19.346], [-4.238, -1.598, 19.692], [-2.958, -5.935, 19.844], [-9.198, 1.584, 19.833], [-8.959, -1.933, 21.79], [-7.209, -7.254, 19.778], [-12.348, -4.257, 19.811], [-13.87, -6.521, 20.335], [-8.785, -9.567, 19.939], [-1.562, -2.104, 19.687], [-11.606, -0.472, 19.416], [-7.765, 0.909, 23.037], [-6.031, -3.604, 19.555], [-4.596, -8.054, 19.489], [-8.563, -2.937, 19.646], [-6.392, -9.595, 18.392], [-11.768, -6.378, 18.479], [-4.951, 0.525, 18.346], [-3.394, -3.773, 18.414], [-10.418, 3.628, 18.374], [-9.116, -0.562, 18.446], [-8.121, -5.124, 18.45], [-13.39, -2.215, 18.448], [-14.821, -4.461, 18.486], [-9.476, -7.347, 18.472], [-2.361, 0.032, 18.451], [-12.047, 1.701, 18.321], [-7.924, 3.317, 18.325], [-6.7, -1.348, 18.396], [-5.341, -5.769, 18.402], [-10.739, -2.805, 18.386], [-14.809, -5.116, 16.05], [-9.168, -8.039, 16.05], [-2.116, -0.731, 16.05], [-11.988, 0.731, 16.05], [-7.757, 2.192, 16.05], [-6.347, -2.192, 16.05], [-4.936, -6.577, 16.05], [-10.578, -3.654, 16.05], [-12.228, -5.831, 16.05], [-6.587, -8.754, 16.05], [-10.818, 4.4, 16.05], [-9.408, 0.015, 16.05], [-5.176, 1.477, 16.05], [-3.766, -2.908, 16.05], [-13.639, -1.446, 16.05], [-7.997, -4.37, 16.05], [-4.231, -8.77, 14.655], [-9.873, -5.847, 14.655], [-8.462, -10.232, 14.655], [-1.41, -2.923, 14.655], [-8.462, 4.385, 14.655], [-7.052, 0.0, 14.655], [-5.642, -4.385, 14.655], [-11.283, -1.462, 14.655], [-12.934, -3.639, 14.655], [-7.292, -6.562, 14.655], [-5.882, -10.947, 14.655], [-10.113, 2.208, 14.655], [-11.523, -8.024, 14.655], [-4.471, -0.715, 14.655], [-3.061, -5.1, 14.655], [-8.702, -2.177, 14.655], [-12.694, -4.385, 12.277], [-7.052, -7.308, 12.277], [-16.925, -5.847, 12.277], [-9.873, 1.462, 12.277], [-11.283, -8.77, 12.277], [-4.231, -1.462, 12.277], [-14.104, 0.0, 12.277], [-8.462, -2.923, 12.277], [-10.113, -5.1, 12.277], [-4.471, -8.024, 12.277], [-14.344, -6.562, 12.277], [-7.292, 0.746, 12.277], [-8.702, -9.485, 12.277], [-1.65, -2.177, 12.277], [-11.523, -0.715, 12.277], [-5.882, -3.639, 12.277], [-13.399, -2.192, 10.873], [-7.757, -5.116, 10.873], [-6.347, -9.501, 10.873], [-10.578, 3.654, 10.873], [-11.988, -6.577, 10.873], [-4.936, 0.731, 10.873], [-3.526, -3.654, 10.873], [-9.168, -0.731, 10.873], [-10.818, -2.908, 10.873], [-5.176, -5.831, 10.873], [-15.049, -4.37, 10.873], [-7.997, 2.939, 10.873], [-9.408, -7.293, 10.873], [-2.356, 0.015, 10.873], [-12.228, 1.477, 10.873], [-6.587, -1.446, 10.873], [-10.578, -3.654, 8.46], [-4.936, -6.577, 8.46], [-14.809, -5.116, 8.46], [-7.757, 2.192, 8.46], [-9.168, -8.039, 8.46], [-2.116, -0.731, 8.46], [-11.988, 0.731, 8.46], [-6.347, -2.192, 8.46], [-7.997, -4.37, 8.46], [-13.639, -1.446, 8.46], [-12.228, -5.831, 8.46], [-5.176, 1.477, 8.46], [-6.587, -8.754, 8.46], [-10.818, 4.4, 8.46], [-9.408, 0.015, 8.46], [-3.766, -2.908, 8.46], [-11.283, -1.462, 6.942], [-5.642, -4.385, 6.942], [-15.514, -2.923, 6.942], [-14.104, -7.308, 6.942], [-9.873, -5.847, 6.942], [-8.462, -10.232, 6.942], [-12.694, 2.923, 6.942], [-7.052, 0.0, 6.942], [-8.702, -2.177, 6.942], [-3.061, -5.1, 6.942], [-12.934, -3.639, 6.942], [-11.523, -8.024, 6.942], [-7.292, -6.562, 6.942], [-5.882, -10.947, 6.942], [-10.113, 2.208, 6.942], [-4.471, -0.715, 6.942]]}}], "notes_on_the_results": {"notes": ["in the first cell, the contact's top atoms have rearranged, by up to 2.97 Å over the learned potential's relaxation and DFT's, while the slab's underside was held flat, so the barriers and the step in the vacuum level include any change that this makes in the contact", "in the first cell, the atoms of the sheet's lowest plane lie from 1.44 to 2.38 Å over the contact's top plane, and the barriers are means over places that differ by up to 0.59 eV", "in the second cell, the contact's top atoms have rearranged, by up to 2.97 Å over the learned potential's relaxation and DFT's, while the slab's underside was held flat, so the barriers and the step in the vacuum level include any change that this makes in the contact", "in the second cell, the atoms of the sheet's lowest plane lie from 1.45 to 2.35 Å over the contact's top plane, and the barriers are means over places that differ by up to 0.61 eV", "a bond in the sheet has changed by over 10%, so the barriers only say where the free sheet's edges would lie"]}, "run_times": ["starting structure from the learned potential PET-MAD, 2 runs (126 to 158 atoms): 79 to 115 s each on 16 vCPUs (Intel Xeon).", "r²SCAN+rVV10 relaxation in our DFT code, 4 runs (126 to 158 atoms): 440 to 4,600 s each on 60 vCPUs (AMD EPYC).", "r²SCAN+rVV10 single point in our DFT code, 2 runs (126 to 158 atoms): 218 to 268 s each on 60 vCPUs (AMD EPYC).", "r²SCAN+rVV10 single points on the whole and its two parts in our DFT code (126 atoms): 191 s on 60 vCPUs (AMD EPYC).", "r²SCAN+rVV10 single points on the whole and its two parts in our DFT code (158 atoms): 502 s on 60 vCPUs (AMD EPYC)."]}